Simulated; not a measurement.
{"formula": "C17H15CuNO4", "space_group": "P-1", "property": "band gap", "method": {"name": "HSE06, without phonons or spin–orbit coupling", "program": "dft", "known_error": "In our tests on nine magnetic oxides of copper, HSE06's gap was always wider than the measured one, by 1.4 eV on average."}, "notes": ["Excitations within a partly filled d shell can absorb light far below this gap.", "Coordinates of k are in the reciprocal axes of the conventional cell.", "The remaining notes are on the crystal's structure and ground state.", "r²SCAN binds monovalent Cu in oxides too weakly against divalent Cu and the metal, by about 0.1 eV for each Cu atom in our test against measurement. So it makes Cu₂O unstable against CuO and Cu, though the real one is stable.", "r²SCAN+rVV10 can choose the wrong magnetic order, or give one to a crystal that really has none."], "values": {"band_gap_eV": 3.34, "gap_type": "direct", "valence_top_at": "zone-boundary point k = (0, 0.5, 0)", "conduction_bottom_at": "zone-boundary point k = (0, 0.5, 0)", "least_direct_gap_eV": 3.34, "sizes_of_the_largest_moments_within_atomic_spheres_μB": {"Cu": 0.76}}, "structure": {"cell": {"a": 7.85, "b": 8.444, "c": 11.784, "alpha": 74.2, "beta": 74.71, "gamma": 82.29}, "sites": [["N", "2i", 0.1429, 0.0232, 0.1894], ["H", "2i", -0.0111, 0.5387, 0.1647], ["H", "2i", -0.0015, 0.7463, 0.2772], ["H", "2i", 0.13, 0.4506, 0.5717], ["H", "2i", 0.119, 0.5982, 0.942], ["H", "2i", 0.2144, 0.2464, 0.1896], ["H", "2i", 0.3427, 0.5238, 0.5181], ["H", "2i", 0.2703, 0.8504, 0.8359], ["H", "2i", 0.2365, 0.4928, 0.6751], ["H", "2i", 0.3861, 0.4333, 0.0186], ["H", "2i", 0.4367, 0.044, 0.7612], ["H", "2i", 0.4377, 0.3344, 0.4048], ["H", "2i", 0.4084, 0.7028, 0.3194], ["H", "2i", 0.4379, 0.5009, 0.1955], ["H", "2i", 0.509, 0.7972, 0.4616], ["H", "2i", 0.4337, 0.8504, 0.6046], ["Cu", "2i", 0.0389, 0.998, 0.3861], ["C", "2i", 0.0537, 0.6522, 0.118], ["C", "2i", 0.0599, 0.7655, 0.1814], ["C", "2i", 0.1366, 0.7073, 0.5558], ["C", "2i", 0.1288, 0.6847, 0.9927], ["C", "2i", 0.1451, 0.9121, 0.1219], ["C", "2i", 0.2168, 0.5329, 0.5835], ["C", "2i", 0.2154, 0.8264, 0.9331], ["C", "2i", 0.2203, 0.1602, 0.1347], ["C", "2i", 0.2287, 0.9419, 0.9961], ["C", "2i", 0.2895, 0.1226, 0.477], ["C", "2i", 0.313, 0.2014, 0.0108], ["C", "2i", 0.3214, 0.0899, 0.9389], ["C", "2i", 0.3979, 0.3497, 0.9612], ["C", "2i", 0.4217, 0.1288, 0.8181], ["C", "2i", 0.4577, 0.2061, 0.4538], ["C", "2i", 0.4937, 0.3861, 0.8426], ["C", "2i", 0.5073, 0.2733, 0.7718], ["O", "2i", 0.0757, 0.7751, 0.6426], ["O", "2i", 0.1363, 0.7719, 0.4456], ["O", "2i", 0.192, 0.0936, 0.5835], ["O", "2i", 0.2583, 0.0897, 0.3865]], "relaxed_in": "r²SCAN+rVV10", "starting_structure": "a measured one from the Crystallography Open Database"}, "ground_state": {"method": "r²SCAN+rVV10", "program": "dft", "energy_above_hull_meV_per_atom": 166, "band_gap_eV": 1.47, "magnetic_order": "antiferromagnetic"}, "notes_on_the_results": {"notes": ["The conduction bands are as low at the zone-boundary point k = (0.5, 0.5, 0.5), to within 0.01 eV.", "The remaining notes are on the crystal's structure and ground state.", "Its volume ends 7% smaller than in the measured structure from which it began. The calculation leaves out thermal and zero-point expansion."]}, "run_times": {"this_property": ["HSE06 single point with band energies (76 atoms, 12 k-points, bands at 4 k-points, spin-polarised): 2.9 min on 32 vCPUs (Intel Xeon)."]}}